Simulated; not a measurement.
{"formula": "Ti4AuGaN2", "space_group": "P-6m2", "property": "optical response and colour of a metal", "method": {"name": "r²SCAN", "program": "dft", "known_error": "In our tests on 21 metals, its reflectance near 633 nm missed the measured one by 4 percentage points in the median, but by 19 to 28 in copper, TiN and AuAl₂, and in an earlier test by 38 in VN."}, "notes": ["The spectrum is that of independent particles, without local fields or spin–orbit coupling. The free electrons' damping isn't calculated, but taken as 0.1 eV. The transitions between bands are smeared by 0.1 eV, and their lifetimes, which would smooth peaks and dips, are left out.", "A reflectance is a flat surface's at normal incidence, and the colour is that of its mirror reflection in daylight. They and ε are means over polarisations. The film is free-standing and has that mean ε, and the sunlight is AM1.5G. The sphere is far smaller than the wavelength, and a value for a range is a mean over photon energy.", "The lowest plasmon is taken as the first energy at which ε₁ rises through zero with an ε₂ under 2, or under 5 if that zero is sharp. The strongest peak of energy loss can lie far higher. Over 8 eV ε₁ often grazes zero, so the plasmon can be many eV wide, and another zero could have counted. Its energy hasn't been tested against measurement."], "values": {"unscreened_plasma_energy_of_free_electrons_eV": 2.85, "least_unscreened_plasma_energy_over_polarisations_eV": 2.42, "polarisation_of_plasmon_and_onset": "across c", "lowest_plasmon_eV": 14.8, "interband_onset_eV": null, "reflectance_percent": {"450 nm": 53, "550 nm": 53, "633 nm": 53, "650 nm": 55}, "permittivity_at_633_nm": {"ε1": -0.24, "ε2": 20}, "interband_ε2": {"0.5 eV": 52, "0.75 eV": 63, "1 eV": 41, "1.25 eV": 37, "1.5 eV": 30, "2 eV": 20, "3 eV": 14, "5 eV": 11}, "plasmonic_quality_−ε1/ε2_at_633_nm": 0.01, "colour_CIELAB": {"L*": 78, "a*": 0, "b*": 1, "C*": 1}, "sunlight_absorbed_by_an_opaque_piece_percent": 42, "daylight_through_a_10_nm_film_percent": 23, "width_of_hyperbolic_range_eV": 0.0, "absorption_of_a_small_sphere_in_water_um2_per_um3": {"400 to 700 nm": 15, "700 to 1350 nm": 4.4}, "mean_interband_ε2_from_800_to_2500_nm": 46}, "structure": {"cell": {"a": 3.011, "c": 13.362}, "sites": [["Ti", "2g", 0, 0, 0.3388], ["Ti", "2h", "1/3", "2/3", 0.1683], ["Au", "1a", 0, 0, 0], ["Ga", "1d", "1/3", "2/3", 0.5], ["N", "2i", "2/3", "1/3", 0.2527]], "relaxed_in": "r²SCAN", "starting_structure": "a calculated one from the Open Quantum Materials Database"}, "ground_state": {"method": "r²SCAN", "program": "dft", "energy_above_hull_meV_per_atom": 18, "magnetic_order": "none"}, "notes_on_the_results": {"notes": ["The free electrons' plasma energy is 2.85 eV (3.0 across c and 2.4 along c). The plasmon is given for light polarised across c, where the crystal conducts best. That polarisation's ε₁ first rises through zero at 0.35 eV, but with an ε₂ of 54 that is too damped to count as a plasmon. The lowest zero that is sharp, or has little loss, is the plasmon at 14.80 eV.", "Up to 8 eV, the mean ε₂ of the transitions between bands has local peaks of 62 at 0.7 eV and 13 at 5.3 eV. For light polarised across c, the ε₂ of the transitions between bands is already over 1 at 0.3 eV, the lowest energy that is looked at, so no onset is given. A clear window, in which it stays under 1 just above the plasmon, is looked for only where the plasmon lies under 5 eV.", "At 633 nm, depending on the polarisation, it reflects 56% across c and 49% along c, a contrast of 7 points.", "Between 0.5 and 5 eV, a small sphere of it in water absorbs with its most prominent peak at 3.72 eV, where its cross-section for each volume is 42 μm² per μm³ and ε is −0.58 + 8.0i for the polarisation that absorbs most. The sphere's plasmon needs ε₁ near −3.5 and a small ε₂.", "From 1.97 eV to 2.50 eV, ε₁ is negative for one polarisation and positive for another, and that is the widest of several such stretches. But to count as hyperbolic it has to be larger in size than ε₂ in both, and no such range is 0.05 eV wide. Within that stretch it comes nearest at 2.28 eV, where ε is −3.3 + 19i across c and 5.8 + 17i along c."]}, "run_times": {"this_property": ["r²SCAN single point with independent-particle optics (8 atoms, 784 k-points, 100 bands, k·p interpolation between the k-points): 1.9 min on 4 vCPUs (AMD EPYC)."]}}